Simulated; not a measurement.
{"formula": "Rb2AmO4", "space_group": "I4/mmm", "property": "Bader charges", "method": {"name": "r²SCAN, with Bader's analysis of the density", "program": "our DFT code", "known_error": "In our tests on over 100 crystals, our DFT code's and VASP's mean charges of an element differed by 0.01 e in the median, and by about 0.3 e at most, in perchlorates, where our DFT code's match a calculation with all the electrons."}, "notes": ["Sites are numbered by element in the order of the structure's list, and are given only where an element's atoms differ by 0.05 e or more.", "A Bader charge is not an oxidation state: in a salt it's usually smaller, and in an alloy it also counts how the atoms share the space.", "Our own script averages the atoms' charges, and gives any maximum of the density on a bond between two like atoms of a non-metal or metalloid to those atoms.", "The values leave out spin–orbit coupling.", "The remaining notes are on the crystal's structure and ground state.", "Nearly all the compounds of Am from which the hull is built are copies of like elements' compounds, so a missing competing phase is likelier than usual.", "A partly filled 5f shell has several states in r²SCAN, and a calculation can end in one that is up to 0.1 eV per atom above the lowest, with another gap and another ranking of the magnetic orders. In our tests against measurement, r²SCAN bound trivalent americium too weakly, by about 0.8 eV for each Am atom, and tetravalent by 0.4. So it can make americium divalent where it really isn't.", "r²SCAN puts the filled 5f levels of americium too high and the empty ones too low, so the real gap may be much wider than r²SCAN's, as it was by 1.5 to 2 eV in our tests of three dioxides.", "r²SCAN can choose the wrong magnetic order, or give one to a crystal that really has none."], "caution": "The crystal's structure or ground state is in some doubt; see the notes after the results.", "structure": {"cell": {"a": 4.356, "c": 13.706}, "sites": [["Rb", "4e", 0, 0, 0.3522], ["Am", "2a", 0, 0, 0], ["O", "4c", 0, 0.5, 0], ["O", "4e", 0, 0, 0.1372]], "relaxed_in": "r²SCAN", "starting_structure": "a guess, made by putting other elements into another crystal's structure, with its cell estimated from like compounds, by learned potentials and a fit to DFT's volumes"}, "values": {"mean_charges_e": {"Rb": 0.86, "Am": 2.53, "O": -1.06}, "charges_of_unlike_sites_e": {"O1": -1.15, "O2": -0.97}, "mean_basin_volumes_Å3": {"Rb": 25.8, "Am": 13.6, "O": 15.8}}, "ground_state": {"method": "r²SCAN", "program": "our DFT code", "energy_above_hull_meV_per_atom": 0, "magnetic_order": "antiferromagnetic"}, "notes_on_the_results": {"notes": ["The remaining notes are on the crystal's structure and ground state.", "One compound that might be among its lowest competing phases, Rb₈Am₉O₃₁ (structure by analogy, space group Pbcn, with 192 atoms in its primitive cell), went uncalculated, so the energy above the hull may be too low.", "The ground state's moments on americium are the spins alone, without the orbital moments that spin–orbit coupling brings. The real moments on americium, and their order, may be quite different, or they may vanish."]}, "run_times": {"this_property": ["Our DFT code, r²SCAN single point with Bader charges (14 atoms, 144 k-points, spin-polarised): 17 s on 16 vCPUs (Intel Xeon)."]}}